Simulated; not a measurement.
{"formula": "C7H5ClN2O2", "space_group": "P-1", "property": "Bader charges", "method": {"name": "r²SCAN+rVV10, with Bader's analysis of the density", "program": "our DFT code", "known_error": "In our tests on over 100 crystals, our DFT code's and VASP's mean charges of an element differed by 0.01 e in the median, and by about 0.3 e at most, in perchlorates, where our DFT code's match a calculation with all the electrons."}, "notes": ["Sites are numbered by element in the order of the structure's list, and are given only where an element's atoms differ by 0.05 e or more.", "A Bader charge is not an oxidation state: in a salt it's usually smaller, and in an alloy it also counts how the atoms share the space.", "Our own script averages the atoms' charges, and gives any maximum of the density on a bond between two like atoms of a non-metal or metalloid to those atoms.", "The remaining notes are on the crystal's structure and ground state.", "In a crystal of molecules, the gap in r²SCAN+rVV10 was typically 35 to 45% narrower than by G₀W₀ in our tests."], "values": {"mean_charges_e": {"C": 0.61, "H": 0.17, "O": -1.18, "N": -1.28, "Cl": -0.17}, "charges_of_unlike_sites_e": {"C1": 0.68, "C2": 0.64, "C3": 0.15, "C4": 0.41, "C5": 0.95, "C6": 0.42, "C7": 1.0, "H1": 0.07, "H2": 0.1, "H3": 0.06, "H4": 0.55, "H5": 0.08, "N1": -1.25, "N2": -1.32}, "mean_basin_volumes_Å3": {"C": 8.6, "H": 5.3, "O": 16.2, "N": 17.5, "Cl": 28.1}}, "structure": {"cell": {"a": 5.961, "b": 7.75, "c": 9.119, "alpha": 68.99, "beta": 73.66, "gamma": 86.26}, "sites": [["C", "2i", 0.088, 0.2248, 0.4144], ["C", "2i", 0.0854, 0.7364, 0.3459], ["C", "2i", 0.1057, 0.1869, 0.5735], ["C", "2i", 0.1181, 0.6747, 0.5974], ["C", "2i", 0.1393, 0.7369, 0.1859], ["C", "2i", 0.2356, 0.227, 0.1432], ["C", "2i", 0.2353, 0.5989, 0.7232], ["H", "2i", 0.0775, 0.1687, 0.1382], ["H", "2i", 0.1631, 0.623, 0.8384], ["H", "2i", 0.2406, 0.378, 0.0903], ["H", "2i", 0.3668, 0.5869, 0.4204], ["H", "2i", 0.3903, 0.1754, 0.0778], ["O", "2i", 0.2486, 0.1688, 0.3086], ["O", "2i", 0.4137, 0.5102, 0.7041], ["N", "2i", 0.1775, 0.7365, 0.0542], ["N", "2i", 0.2154, 0.653, 0.4499], ["Cl", "2i", 0.3195, 0.0697, 0.6533]], "relaxed_in": "r²SCAN+rVV10", "starting_structure": "a measured one from the Crystallography Open Database"}, "ground_state": {"method": "r²SCAN+rVV10", "program": "our DFT code", "energy_above_hull_meV_per_atom": 395, "magnetic_order": "none"}, "notes_on_the_results": {"notes": ["The basins leave out 3% of the cell, where the density is under 0.001 electrons per bohr³.", "The remaining notes are on the crystal's structure and ground state.", "Its volume ends 8% smaller than in the measured structure from which it began. The calculation leaves out thermal and zero-point expansion."]}, "run_times": {"this_property": ["Our DFT code, r²SCAN+rVV10 single point with Bader charges (34 atoms, 112 k-points): 28 s on 16 vCPUs (Intel Xeon)."]}}